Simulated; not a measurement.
{"formula": "In12Sn3Bi", "space_group": "P4/mmm", "property": "orbital make-up of the electronic states", "method": {"name": "r²SCAN, with Löwdin's projections of the states", "program": "our DFT code", "known_error": "In our tests on 61 crystals, our DFT code and VASP agreed within 0.05 eV on a centre and 1 point on a share nine times in ten, but another choice of orbitals often changes a share by 10 to 60% of itself, and typically moves a centre by 0.1 eV, or by 0.3 for an early metal's d and 0.7 for a metal's p."}, "notes": ["Our DFT code projects the states on free atoms' orbitals, made orthogonal by Löwdin's method, and our own script averages over energy, so counts and shares are approximate.", "A shell's centre is the mean energy of the middle 80% of its filled states, over all its element's atoms, and its marks are the means around their 10% and 90% points. Its count includes its share of the bonds, so a formally empty shell has one too.", "Energies are from the Fermi level, and states are counted down to −17 eV. A shell may have gaps between its marks, so its centre is a mean and needn't be a level. Weight in a distant band can pull a mark far out, and the centre too.", "Densities of states are of both spins, and are converged to about 5%, except beside narrow peaks and in dips. Those at the Fermi level are averaged over about 0.1 eV, so beside a steep edge they take in its tail.", "The rest of the states lies in shells that aren't named, such as most elements' outer s, or in no orbital, as between the atoms.", "These states are calculated without spin–orbit coupling, which would split Bi 6p, In 5p and Sn 5p.", "The remaining notes are on the crystal's structure and ground state.", "r²SCAN puts grey tin, the reference for Sn, about 0.1 eV per atom too far below white tin, the metal (against the real difference in Mehl et al., arXiv:2010.07168). So a metal's formation energy can be about 0.1 eV too high for each Sn atom, as our fit to measured intermetallics also finds, with a wide scatter. That changes its energy above the hull only where elemental Sn is a competing phase."], "caution": "The crystal's structure or ground state is in some doubt; see the notes after the results.", "structure": {"cell": {"a": 4.465, "c": 21.815}, "sites": [["In", "1a", 0, 0, 0], ["In", "1b", 0, 0, 0.5], ["In", "2g", 0, 0, 0.2381], ["In", "4i", 0, 0.5, 0.1221], ["In", "4i", 0, 0.5, 0.37], ["Sn", "1c", 0.5, 0.5, 0], ["Sn", "2h", 0.5, 0.5, 0.2545], ["Bi", "1d", 0.5, 0.5, 0.5]], "relaxed_in": "r²SCAN", "starting_structure": "a calculated one from the Alexandria database"}, "values": {"filled_shells": {"In 5s": {"electrons_per_atom": 1.4, "centre_eV": -4.54, "lower_mark_eV": -8.2, "upper_mark_eV": -1.0}, "In 5p": {"electrons_per_atom": 1.7, "centre_eV": -3.68, "lower_mark_eV": null, "upper_mark_eV": -0.6}, "Sn 5s": {"electrons_per_atom": 1.6, "centre_eV": -6.56, "lower_mark_eV": -9.4, "upper_mark_eV": -2.1}, "Sn 5p": {"electrons_per_atom": 2.3, "centre_eV": -2.96, "lower_mark_eV": -7.0, "upper_mark_eV": -0.5}, "Bi 6s": {"electrons_per_atom": 1.8, "centre_eV": -10.69, "lower_mark_eV": -11.9, "upper_mark_eV": -4.5}, "Bi 6p": {"electrons_per_atom": 3.0, "centre_eV": -2.82, "lower_mark_eV": -6.5, "upper_mark_eV": -0.6}}, "states_at_the_fermi_level_per_eV_per_atom": 0.45, "mean_states_per_eV_per_atom_in_ranges_from_the_fermi_level": {"−1.5 to 0 eV": 0.47, "−0.3 to 0 eV": 0.44, "0 to 0.3 eV": 0.48, "0 to 1.5 eV": 0.49}, "shares_at_the_fermi_level_percent": {"In 5p": 47, "In 5s": 21, "Sn 5p": 18, "Bi 6p": 8, "Sn 5s": 3, "Bi 6s": 1, "the rest": 3}, "states_at_the_fermi_level_per_eV_per_atom_of_its_element": {"In 5s": 0.13, "In 5p": 0.28, "Sn 5s": 0.077, "Sn 5p": 0.44, "Bi 6s": 0.047, "Bi 6p": 0.55}}, "ground_state": {"method": "r²SCAN", "program": "our DFT code", "energy_above_hull_meV_per_atom": 80, "magnetic_order": "none"}, "notes_on_the_results": {"notes": ["Part of In 5p lies far down, among the s bands, which pull its lower mark down to −8.6 eV, so that isn't given as a value.", "Within 1.5 eV of the Fermi level the density of states, per eV and atom and averaged over about 0.1 eV, is highest (0.51) at −1.15 eV. Within 1.5 eV of the Fermi level it is lowest (0.42) at −0.25 eV.", "The remaining notes are on the crystal's structure and ground state.", "The crystal's relaxation moved far from the starting structure."]}, "run_times": {"this_property": ["Our DFT code, r²SCAN single point with density of states (16 atoms, 192 k-points, 675-point k-mesh for the density of states): 38 s on 16 vCPUs (AMD EPYC)."]}}